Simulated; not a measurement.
{"formula": "NbP4O12", "space_group": "C2/c", "property": "orbital make-up of the electronic states", "method": {"name": "r²SCAN, with Löwdin's projections of the states", "program": "our DFT code", "known_error": "In our tests on 61 crystals, our DFT code and VASP agreed within 0.05 eV on a centre and 1 point on a share nine times in ten, but another choice of orbitals often changes a share by 10 to 60% of itself, and typically moves a centre by 0.1 eV, or by 0.3 for an early metal's d and 0.7 for a metal's p."}, "notes": ["Our DFT code projects the states on free atoms' orbitals, made orthogonal by Löwdin's method, and our own script averages over energy, so counts and shares are approximate.", "A shell's centre is the mean energy of the middle 80% of its filled states, over all its element's atoms, and its marks are the means around their 10% and 90% points. Its count includes its share of the bonds, so a formally empty shell has one too.", "Energies are from the valence-band top, and states are counted down to −12 eV. A shell may have gaps between its marks, so its centre is a mean and needn't be a level. Weight in a distant band can pull a mark far out, and the centre too.", "The shares of the highest filled and the lowest empty state are means over any states that are degenerate with them. Those within 0.3 eV can differ, since a flatter band nearby can outweigh that state.", "The rest of the states lies in shells that aren't named, such as most elements' outer s, or in no orbital, as between the atoms. Most metals' empty p shells aren't projected on, so their neighbours' counts and shares take in part of that weight.", "The remaining notes are on the crystal's structure and ground state.", "r²SCAN can choose the wrong magnetic order, or give one to a crystal that really has none."], "caution": "Some of these results are doubtful; see the notes after them.", "values": {"filled_shells": {"Nb 4d": {"electrons_per_atom": 2.7, "centre_eV": -5.26, "lower_mark_eV": -9.9, "upper_mark_eV": 0.0}, "P 3p": {"electrons_per_atom": 0.9, "centre_eV": -8.01, "lower_mark_eV": -11.0, "upper_mark_eV": -4.2}, "O 2p": {"electrons_per_atom": 4.7, "centre_eV": -5.87, "lower_mark_eV": -9.3, "upper_mark_eV": -3.4}}, "shares_within_0.3_eV_of_the_valence_band_top_percent": {"Nb 4d": 75, "O 2p": 17, "P 3p": 3, "the rest": 5}, "shares_within_0.3_eV_of_the_conduction_band_bottom_percent": {"Nb 4d": 74, "O 2p": 17, "P 3p": 4, "the rest": 5}, "shares_of_the_highest_filled_state_percent": {"Nb 4d": 74, "O 2p": 18, "P 3p": 3, "the rest": 4}, "shares_of_the_lowest_empty_state_percent": {"Nb 4d": 74, "O 2p": 16, "P 3p": 5, "the rest": 5}}, "structure": {"cell": {"a": 12.141, "b": 8.367, "c": 10.356, "beta": 121.42}, "sites": [["Nb", "4e", 0, 0.0547, 0.25], ["P", "8f", -0.0003, 0.2638, 0.973], ["P", "8f", 0.2009, 0.4844, 0.1871], ["O", "8f", 0.0282, 0.1244, 0.9058], ["O", "8f", 0.0248, 0.2328, 0.4018], ["O", "8f", 0.1131, 0.3616, 0.6602], ["O", "8f", 0.1179, 0.3846, 0.033], ["O", "8f", 0.1856, 0.0432, 0.3251], ["O", "8f", 0.2294, 0.4024, 0.3248]], "relaxed_in": "r²SCAN", "starting_structure": "a calculated one from the Materials Project"}, "ground_state": {"method": "r²SCAN", "program": "our DFT code", "energy_above_hull_meV_per_atom": 16, "magnetic_order": "antiferromagnetic", "kind_of_order_is_decided_in_this_method": false}, "notes_on_the_results": {"notes": ["What a shell has below the lowest energy that is counted, as in the 2s bands of N, O and F, is left out, so its count can be short. That limit may run through a band here, so the marks and centres of P 3p may depend on it.", "The remaining notes are on the crystal's structure and ground state.", "Learned potentials relaxed some other structures of this formula and put them higher, and DFT didn't calculate them, so one may still be lower.", "The magnetic order is undecided, since the lowest states are too close to rank with confidence.", "The gap depends on the order: in r²SCAN and on the same k-points, another state, with a net moment of 1.0 μB per formula unit, has a gap that is 0.20 eV narrower.", "Without a U, the gap in r²SCAN of a compound with moments on an open d shell can be several times too narrow."]}, "run_times": {"this_property": ["Our DFT code, r²SCAN single point with density of states (34 atoms, 5×5×5 k-mesh, 9×9×9 k-mesh for the density of states, spin-polarised): 6.0 min on 16 vCPUs (AMD EPYC)."]}}